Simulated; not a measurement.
{"formula": "C15H16BrNO4", "space_group": "P2_1", "property": "spin–orbit splittings at the band edges", "method": {"name": "r²SCAN with spin–orbit coupling", "program": "dft", "known_error": "In our tests on 11 semiconductors with no atom heavier than tellurium, r²SCAN's split-off energies were typically 5% under the measured ones (in Carrier and Wei, arXiv:cond-mat/0403409), while its gaps are usually too narrow, and its spin splittings have had only one test against measurement (Sakano et al., arXiv:1205.3005)."}, "notes": ["The bands, and so the gap, were made self-consistent with spin–orbit coupling, with no atom moved.", "Coordinates of k are in the reciprocal axes of the conventional cell.", "The remaining notes are on the crystal's structure and ground state.", "In a crystal of molecules, the gap in r²SCAN+rVV10 was typically 35 to 45% narrower than by G₀W₀ in our tests."], "structure": {"cell": {"a": 5.278, "b": 10.497, "c": 12.981, "beta": 99.67}, "sites": [["C", "2a", 0.0099, 0.0002, 0.4034], ["C", "2a", 0.0002, 0.4189, 0.501], ["C", "2a", 0.0774, -0.0001, 0.5977], ["C", "2a", 0.086, 0.5132, 0.8425], ["C", "2a", 0.0873, 0.3591, 0.2657], ["C", "2a", 0.1449, 0.9218, 0.6996], ["C", "2a", 0.1252, 0.5797, 0.9364], ["C", "2a", 0.1159, 0.6067, 0.4018], ["C", "2a", 0.2514, 0.5322, 0.7714], ["C", "2a", 0.2673, 0.3569, 0.5236], ["C", "2a", 0.2949, 0.9993, 0.7892], ["C", "2a", 0.3288, 0.6651, 0.9561], ["C", "2a", 0.3688, 0.3877, 0.6361], ["C", "2a", 0.4597, 0.6146, 0.7928], ["C", "2a", 0.4989, 0.6816, 0.8863], ["H", "2a", -0.0035, 0.5665, 0.9923], ["H", "2a", 0.0738, 0.9478, 0.1758], ["H", "2a", 0.0233, 0.303, 0.1952], ["H", "2a", 0.1471, 0.845, 0.4994], ["H", "2a", 0.17, 0.0653, 0.8218], ["H", "2a", 0.1882, 0.2945, 0.3242], ["H", "2a", 0.2179, 0.7433, 0.3226], ["H", "2a", 0.2557, 0.0487, 0.5868], ["H", "2a", 0.2214, 0.4313, 0.2465], ["H", "2a", 0.272, 0.8458, 0.6801], ["H", "2a", 0.2701, 0.2545, 0.51], ["H", "2a", 0.3832, 0.9357, 0.8517], ["H", "2a", 0.3421, 0.2476, 0.096], ["H", "2a", 0.4008, 0.3998, 0.4777], ["H", "2a", 0.4468, 0.056, 0.7639], ["H", "2a", 0.4119, 0.1264, 0.2635], ["O", "2a", 0.076, 0.6792, 0.317], ["O", "2a", 0.1708, 0.0782, 0.3919], ["O", "2a", 0.2883, 0.6277, 0.475], ["O", "2a", 0.4324, 0.8507, 0.3099], ["N", "2a", 0.2017, 0.4699, 0.6727], ["Br", "2a", 0.3726, 0.7654, 0.0792]], "relaxed_in": "r²SCAN+rVV10", "starting_structure": "a measured one from the Crystallography Open Database"}, "values": {"r²SCAN_gap_without_the_coupling_eV": 4.0, "r²SCAN_gap_with_the_coupling_eV": 3.99, "valence_top_at": "zone-boundary point k = (0, 0, 0.5)", "conduction_bottom_at": "zone-boundary point k = (0.5, 0, 0)", "valence_spin_splitting_meV": 0, "valence_spin_splitting_coefficient_α_eV_Å": "under 0.05", "conduction_spin_splitting_meV": 0, "conduction_spin_splitting_coefficient_α_eV_Å": "under 0.05"}, "ground_state": {"method": "r²SCAN+rVV10", "program": "dft", "energy_above_hull_meV_per_atom": 192, "magnetic_order": "none"}, "notes_on_the_results": {"notes": ["Without the coupling, neither edge is a threefold level that lies clear of the other bands, so no split-off energy is given.", "Spins at the valence edge: the band's two branches lie within 1 meV of each other. Near the zone-boundary point k = (0, 0, 0.5) they have no splitting that is linear in k, or one with a coefficient under 0.05 eV Å. The fit gives about 0.016, which is too small to be resolved here.", "Spins at the conduction edge: the band's two branches lie within 1 meV of each other. Near the zone-boundary point k = (0.5, 0, 0) they have no splitting that is linear in k, or one with a coefficient under 0.05 eV Å."]}, "run_times": {"this_property": ["r²SCAN single point, 2 runs (74 atoms): 16 s (16 k-points) and 41 s (56 k-points) on 16 vCPUs (Intel Xeon).", "r²SCAN single point with band energies, 2 runs (74 atoms, 16 k-points): 39 s (bands at 21 k-points) and 95 s (bands at 55 k-points) on 16 vCPUs (Intel Xeon).", "r²SCAN+SOC single point with band energies (74 atoms, 16 k-points, with a search for the band edges over many further k-points): 5.2 min on 16 vCPUs (Intel Xeon).", "Together these used 2.2 vCPU-hours."]}}